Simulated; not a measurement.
{"formula": "HfZrCS", "space_group": "P-3m1", "property": "orbital make-up of the electronic states", "method": {"name": "r²SCAN, with Löwdin's projections of the states", "program": "our DFT code", "known_error": "In our tests on 61 crystals, our DFT code and VASP agreed within 0.05 eV on a centre and 1 point on a share nine times in ten, but another choice of orbitals often changes a share by 10 to 60% of itself, and typically moves a centre by 0.1 eV, or by 0.3 for an early metal's d and 0.7 for a metal's p."}, "notes": ["Our DFT code projects the states on free atoms' orbitals, made orthogonal by Löwdin's method, and our own script averages over energy, so counts and shares are approximate.", "A shell's centre is the mean energy of the middle 80% of its filled states, over all its element's atoms, and its marks are the means around their 10% and 90% points. Its count includes its share of the bonds, so a formally empty shell has one too.", "Energies are from the Fermi level, and states are counted down to −17 eV. A shell may have gaps between its marks, so its centre is a mean and needn't be a level. Weight in a distant band can pull a mark far out, and the centre too.", "Densities of states are of both spins, and are converged to about 5%, except beside narrow peaks and in dips. Those at the Fermi level are averaged over about 0.1 eV, so beside a steep edge they take in its tail.", "The rest of the states lies in shells that aren't named, such as most elements' outer s, or in no orbital, as between the atoms. Most metals' empty p shells aren't projected on, so their neighbours' counts and shares take in part of that weight.", "These states are calculated without spin–orbit coupling, which would split Hf 5d."], "values": {"filled_shells": {"Hf 5d": {"electrons_per_atom": 2.9, "centre_eV": null, "lower_mark_eV": null, "upper_mark_eV": -0.9}, "Zr 4d": {"electrons_per_atom": 2.9, "centre_eV": -3.7, "lower_mark_eV": null, "upper_mark_eV": -0.8}, "C 2p": {"electrons_per_atom": 3.3, "centre_eV": -3.84, "lower_mark_eV": -5.4, "upper_mark_eV": -3.0}, "S 3p": {"electrons_per_atom": 4.6, "centre_eV": -5.43, "lower_mark_eV": -7.1, "upper_mark_eV": -3.4}}, "states_at_the_fermi_level_per_eV_per_atom": 0.16, "mean_states_per_eV_per_atom_in_ranges_from_the_fermi_level": {"−1.5 to 0 eV": 0.24, "−0.3 to 0 eV": 0.13, "0 to 0.3 eV": 0.23, "0 to 1.5 eV": 0.33}, "shares_at_the_fermi_level_percent": {"Zr 4d": 51, "Hf 5d": 35, "C 2p": 5, "S 3p": 4, "the rest": 5}, "states_at_the_fermi_level_per_eV_per_atom_of_its_element": {"Hf 5d": 0.22, "Zr 4d": 0.33, "C 2p": 0.029, "S 3p": 0.028}}, "structure": {"cell": {"a": 3.402, "c": 12.117}, "sites": [["Hf", "2d", "1/3", "2/3", 0.0988], ["Zr", "2d", "1/3", "2/3", 0.399], ["C", "1a", 0, 0, 0], ["C", "1b", 0, 0, 0.5], ["S", "2d", "1/3", "2/3", 0.7542]], "relaxed_in": "r²SCAN", "starting_structure": "a calculated one from the Open Quantum Materials Database"}, "ground_state": {"method": "r²SCAN", "program": "our DFT code", "energy_above_hull_meV_per_atom": 1, "magnetic_order": "none"}, "notes_on_the_results": {"notes": ["Part of Hf 5d lies far down, among the s bands, which pull its lower mark down to −10.9 eV, and can pull its centre too, which comes out at −4.30 eV, so neither is given as a value.", "Part of Zr 4d lies far down, among the s bands, which pull its lower mark down to −9.5 eV, so that isn't given as a value.", "Within 1.5 eV of the Fermi level the density of states, per eV and atom and averaged over about 0.1 eV, is highest (0.47) at the upper end of that range. Within 1.5 eV of the Fermi level it is lowest (0.12) at −0.20 eV."]}, "run_times": {"this_property": ["Our DFT code, r²SCAN single point with density of states (8 atoms, 432 k-points, 2,904-point k-mesh for the density of states): 13 s on 16 vCPUs (AMD EPYC)."]}}